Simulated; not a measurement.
{"formula": "Ta4MnPt5", "space_group": "P4/mmm", "property": "a calculation that gave no result", "of": {"calculation": "small strains"}, "method": {"name": "small strains, for the crystal as relaxed in r²SCAN", "program": "The DFT code for the ground state"}, "notes": ["The remaining notes are on the crystal's structure and ground state.", "r²SCAN can give a metal moments that are too large, or that the real one lacks, and can choose the wrong order."], "structure": {"cell": {"a": 2.813, "c": 20.041}, "sites": [["Ta", "2g", 0, 0, 0.1939], ["Ta", "2g", 0, 0, 0.3981], ["Mn", "1a", 0, 0, 0], ["Pt", "1d", 0.5, 0.5, 0.5], ["Pt", "2h", 0.5, 0.5, 0.0945], ["Pt", "2h", 0.5, 0.5, 0.2956]], "relaxed_in": "r²SCAN", "starting_structure": "a calculated one from the Alexandria database"}, "ground_state": {"method": "r²SCAN", "program": "dft", "energy_above_hull_meV_per_atom": 3, "magnetic_order": "antiferromagnetic"}, "notes_on_the_results": {"notes": ["A strained cell's calculation didn't finish."]}, "run_times": {"this_calculation": ["r²SCAN relaxation in a fixed cell for the elastic constants, out of memory (40 atoms, 12×12×12 k-mesh, spin-polarised): 58 s on 16 vCPUs (Intel Xeon)."]}}